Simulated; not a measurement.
{"formula": "CeAu2Cd", "space_group": "Fm-3m", "property": "Bader charges", "method": {"name": "r²SCAN, with Bader's analysis of the density", "program": "our DFT code", "known_error": "In our tests on over 100 crystals, our DFT code's and VASP's mean charges of an element differed by 0.01 e in the median, and by about 0.3 e at most, in perchlorates, where our DFT code's match a calculation with all the electrons."}, "notes": ["A Bader charge is not an oxidation state: in a salt it's usually smaller, and in an alloy it also counts how the atoms share the space.", "Our own script averages the atoms' charges, and gives any maximum of the density on a bond between two like atoms of a non-metal or metalloid to those atoms.", "Electrons between the atoms, as in an electride, count as an atom's unless the density has a maximum there.", "The values leave out spin–orbit coupling.", "The remaining notes are on the crystal's structure and ground state.", "r²SCAN leaves the 4f electron of trivalent Ce at the Fermi level, which can make an insulator a metal. A partly filled 4f shell has several states in r²SCAN, and a calculation can end in one that is up to 0.1 eV per atom above the lowest.", "r²SCAN can give a metal moments that are too large, or that the real one lacks, and can choose the wrong order."], "caution": "The crystal's structure or ground state is in some doubt; see the notes after the results.", "values": {"mean_charges_e": {"Ce": 1.61, "Au": -0.94, "Cd": 0.26}, "mean_basin_volumes_Å3": {"Ce": 19.5, "Au": 25.4, "Cd": 19.7}}, "structure": {"cell": {"a": 7.113}, "sites": [["Ce", "4a", 0, 0, 0], ["Au", "8c", 0.25, 0.25, 0.25], ["Cd", "4b", 0.5, 0.5, 0.5]], "relaxed_in": "r²SCAN", "starting_structure": "a calculated one from the Open Quantum Materials Database"}, "ground_state": {"method": "r²SCAN", "program": "our DFT code", "energy_above_hull_meV_per_atom": 7, "magnetic_order": "ferromagnetic", "kind_of_order_is_decided_in_this_method": false}, "notes_on_the_results": {"notes": ["The remaining notes are on the crystal's structure and ground state.", "The magnetic order is undecided, since the lowest states are too close to rank with confidence."]}, "run_times": {"this_property": ["Our DFT code, r²SCAN single point with Bader charges (4 atoms, 14×14×14 k-mesh, spin-polarised): 2.3 min on 4 vCPUs (Intel Xeon)."]}}